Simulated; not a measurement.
{"formula": "NbP2S8", "space_group": "P-4n2", "property": "surface energy and band edges", "of": {"face": "(1 0 0)", "termination": "S, with P at 0.33 Å, S at 0.94 Å, S at 1.71 Å, S at 2.06 Å and Nb at 3.29 Å beneath it as cut"}, "method": {"name": "r²SCAN on a slab", "program": "dft"}, "notes": ["The cut isn't flat, but goes round some atoms.", "The cut breaks 4.3 P–S (2.13 Å) bonds per nm², for the two new faces together.", "The slab is bare and stoichiometric. A learned potential (PET-OMat) chose its cut and starting positions, from which r²SCAN relaxed it.", "The remaining notes are on the crystal's structure and ground state.", "The gap in r²SCAN is typically 20 to 30% too narrow, by our tests."], "caution": "Some of these results are doubtful; see the notes after them.", "structure": {"cell": {"a": 12.155, "c": 7.579}, "sites": [["Nb", "4f", 0.0832, 0.4168, 0.25], ["P", "8i", 0.075, 0.1737, 0.0746], ["S", "8i", 0.0095, 0.7762, 0.2863], ["S", "8i", 0.0214, 0.8537, 0.8456], ["S", "8i", 0.0582, 0.5591, 0.4868], ["S", "8i", 0.1843, 0.2874, 0.0089]], "relaxed_in": "r²SCAN", "starting_structure": "a measured one from the Crystallography Open Database", "slab": {"atoms": 44, "thickness_A": 12.2, "surface_cell": {"a": 7.58, "b": 12.16, "gamma": 90.0}}}, "values": {"surface_energy_J_per_m2": null, "ionisation_energy_eV": null, "electron_affinity_eV": null}, "ground_state": {"method": "r²SCAN", "program": "dft", "energy_above_hull_meV_per_atom": 0, "magnetic_order": "none"}, "notes_on_the_results": {"notes": ["More than 3.5 Å below the face, neighbouring atoms move 0.6 Å against each other as the slab relaxes, so it may no longer be a piece of this crystal. So its figures are unreliable, and none is given as a value.", "The remaining notes are on the crystal's structure and ground state.", "Its volume ends 7% larger than in the measured structure from which it began, which is beyond the usual error."], "on_the_method": {"known_error": "None applies, since it gives no value."}}, "run_times": {"this_property": ["The learned potential PET-OMat, first guess at the structure, which DFT may not use (44 atoms): 10 s on 4 vCPUs (AMD EPYC).", "The learned potential PET-OMat, screening and relaxations of candidate slabs, 4 runs: from 3.2 min (at most 128 atoms, 1 face) to 10 min (at most 200 atoms, 7 faces) on 16 vCPUs, summing to 21 min.", "r²SCAN relaxation in a fixed cell, 10 runs (cell with vacuum): from 44 s (88 atoms, 4 k-points, 6 steps) to 3.3 min (132 atoms, 4 k-points, 9 steps) on 16 vCPUs (AMD EPYC), summing to 16 min.", "r²SCAN single point, 20 runs: from 15 s (88 atoms, 1 k-point, cell with vacuum) to 5.0 min (132 atoms, 20 k-points, cell with vacuum) on 16 vCPUs (AMD EPYC), summing to 25 min.", "r²SCAN single point, 3 runs: from 19 s to 22 s (both of those: 44 atoms, 16 k-points) on 4 vCPUs (AMD EPYC), summing to 63 s.", "r²SCAN single point with band energies, 4 runs (132 atoms, cell with vacuum): from 2.7 min (4 k-points, bands at 8 k-points) to 5.3 min (6 k-points, bands at 12 k-points) on 16 vCPUs (AMD EPYC), summing to 15 min.", "r²SCAN single point with band energies (44 atoms, 8 k-points, bands at 1 k-point): 14 s on 4 vCPUs (AMD EPYC).", "HSE06 single point with band energies (44 atoms, 4 k-points, bands at 1 k-point): 29 s on 32 vCPUs (AMD EPYC).", "HSE06 single point, 4 runs (88 atoms, cell with vacuum): from 61 s (1 k-point) to 7.2 min (4 k-points) on 16 vCPUs (AMD EPYC), summing to 16 min.", "Together these used 25 vCPU-hours.", "These runs were for 6 cuts of its faces together."]}}